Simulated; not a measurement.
{"formula": "Cr3SeI4Cl3", "space_group": "P3m1", "property": "orbital make-up of the electronic states", "method": {"name": "r²SCAN+U+rVV10 (U = 1 eV on Cr), with Löwdin's projections of the states", "program": "our DFT code", "known_error": "In our tests on eleven compounds of Cr to Ni, VASP's U, which acts on other orbitals than our DFT code's, gave the d states 1 to 9 points more of the valence edge, in one made the lowest empty state another band's, and moved the d states' centre up by up to 0.4 eV and the anion's p down by up to 0.6 in the five where those were compared, while another choice of orbitals often changes a share by 10 to 60% of itself."}, "notes": ["Our DFT code projects the states on free atoms' orbitals, made orthogonal by Löwdin's method, and our own script averages over energy, so counts and shares are approximate.", "A shell's centre is the mean energy of the middle 80% of its filled states, over all its element's atoms, and its marks are the means around their 10% and 90% points. Its count includes its share of the bonds, so a formally empty shell has one too.", "Energies are from the valence-band top, and states are counted down to −17 eV. A shell may have gaps between its marks, so its centre is a mean and needn't be a level. Weight in a distant band can pull a mark far out, and the centre too.", "The U lowers the filled states of the shell that it acts on and raises the empty ones, so these figures depend on its size.", "The shares of the highest filled and the lowest empty state are means over any states that are degenerate with them. Those within 0.3 eV can differ, since a flatter band nearby can outweigh that state.", "The rest of the states lies in shells that aren't named, such as most elements' outer s, or in no orbital, as between the atoms. Most metals' empty p shells aren't projected on, so their neighbours' counts and shares take in part of that weight.", "These states are calculated without spin–orbit coupling, which would split I 5p and Se 4p.", "The remaining notes are on the crystal's structure and ground state.", "In our tests on five chlorides and bromides, the gap in r²SCAN with a U was up to 1.5 eV too narrow.", "With spin–orbit coupling a gap in r²SCAN+U+rVV10 is usually too narrow, so it needn't be nearer the real one than the gap without.", "r²SCAN+U+rVV10 can choose the wrong magnetic order, or give one to a crystal that really has none."], "structure": {"cell": {"a": 7.551, "c": 6.35}, "sites": [["Cr", "3d", 0.1547, 0.8453, 0], ["Se", "1a", 0, 0, 0.2299], ["I", "1b", "1/3", "2/3", 0.7484], ["I", "3d", 0.5012, 0.4988, 0.2384], ["Cl", "3d", 0.8506, 0.1494, 0.7917]], "relaxed_in": "r²SCAN+U+rVV10 (U = 1 eV on Cr)", "starting_structure": "a calculated one, made by putting other elements into a structure from the Materials Project or the Crystallography Open Database and relaxing it with the learned potential PET-OMat"}, "values": {"filled_shells": {"Cr 3d": {"electrons_per_atom": 4.6, "centre_eV": -2.73, "lower_mark_eV": -4.9, "upper_mark_eV": -1.4}, "Se 4p": {"electrons_per_atom": 4.5, "centre_eV": -2.3, "lower_mark_eV": -4.5, "upper_mark_eV": -1.0}, "I 5p": {"electrons_per_atom": 5.2, "centre_eV": -2.35, "lower_mark_eV": -4.3, "upper_mark_eV": -0.6}, "Cl 3p": {"electrons_per_atom": 5.4, "centre_eV": -3.48, "lower_mark_eV": -4.8, "upper_mark_eV": -1.6}}, "shares_within_0.3_eV_of_the_valence_band_top_percent": {"I 5p": 83, "Cr 3d": 8, "Cl 3p": 5, "Se 4p": 2, "the rest": 1}, "shares_within_0.3_eV_of_the_conduction_band_bottom_percent": {"Cr 3d": 55, "I 5p": 20, "Se 4p": 11, "Cl 3p": 9, "the rest": 6}, "shares_of_the_highest_filled_state_percent": {"I 5p": 79, "Cr 3d": 10, "Cl 3p": 8, "Se 4p": 2, "the rest": 2}, "shares_of_the_lowest_empty_state_percent": {"Cr 3d": 60, "I 5p": 16, "Cl 3p": 12, "Se 4p": 8, "the rest": 5}, "other_spins_edge_below_the_valence_band_top_eV": 0.1, "other_spins_edge_above_the_conduction_band_bottom_eV": 1.32, "top_and_bottom_have_opposite_spins": false}, "ground_state": {"method": "r²SCAN+U+rVV10", "program": "our DFT code", "energy_above_hull_meV_per_atom": 41, "magnetic_order": "ferromagnetic"}, "run_times": {"this_property": ["Our DFT code, r²SCAN+U+rVV10 single point with density of states (11 atoms, 4×4×4 k-mesh, 9×9×9 k-mesh for the density of states, spin-polarised): 1.8 min on 16 vCPUs (Intel Xeon)."]}}